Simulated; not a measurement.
{"formula": "Cs2Co3S4", "space_group": "Ibam", "property": "band gap", "method": {"name": "HSE06, without phonons or spin–orbit coupling", "program": "dft", "known_error": "In our tests on 44 magnetic insulators of 3d metals, HSE06 missed the measured gap, mostly an edge of absorption, by 0.7 eV on average, and was usually too wide."}, "notes": ["HSE06's band edges were sought on its k-mesh, at points where the ground state's bands lie at or near their edges, and where its own levels pointed to a narrower gap. So a place that symmetry doesn't fix is usually taken from those bands, and is only rough.", "HSE06 can open a false gap in a magnetic chalcogenide, pnictide or intermetallic compound of V, Cr, Fe, Co or Ni that is really a metal, or make a real gap far too wide: in one of our tests three times the measured one.", "Excitations within a partly filled d shell can absorb light far below this gap.", "Coordinates of k are in the reciprocal axes of the conventional cell.", "The remaining notes are on the crystal's structure and ground state.", "r²SCAN's large moments can open a gap in a chalcogenide or pnictide of Fe, Co or Ni that is really a metal, as FeSe is, though a real gap may also be over twice as wide.", "r²SCAN can choose the wrong magnetic order, or give one to a crystal that really has none."], "caution": "The crystal's structure or ground state is in some doubt; see the notes after the results.", "values": {"band_gap_eV": 2.61, "gap_type": "indirect", "valence_top_at": "zone-boundary point k = (0.5, 0, 0.5)", "conduction_bottom_at": "zone-boundary point k = (0, 0, 1)", "least_direct_gap_eV": 2.96, "least_direct_gap_at": "near k = (0.37, 0, 0)"}, "structure": {"cell": {"a": 5.679, "b": 11.233, "c": 13.86}, "sites": [["Cs", "8j", 0.2357, 0.3789, 0], ["Co", "4a", 0, 0, 0.25], ["Co", "8g", 0, 0.2656, 0.25], ["S", "16k", 0.2233, 0.133, 0.1616]], "relaxed_in": "r²SCAN", "starting_structure": "a measured one from the Crystallography Open Database"}, "ground_state": {"method": "r²SCAN", "program": "dft", "energy_above_hull_meV_per_atom": 0, "band_gap_eV": 0.73, "magnetic_order": "antiferromagnetic"}, "notes_on_the_results": {"notes": ["The remaining notes are on the crystal's structure and ground state.", "Learned potentials relaxed some other structures of this formula and put them higher, and DFT didn't calculate them, so one may still be lower.", "A non-collinear magnetic order, of which none was calculated, is likely to be lower."]}, "run_times": {"this_property": ["HSE06 single point with band energies (18 atoms, 24 k-points, bands at 5 k-points, spin-polarised): 3.4 min on 16 vCPUs (AMD EPYC)."]}}